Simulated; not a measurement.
{"formula": "ScRhF6", "space_group": "R-3", "property": "point defect", "of": {"defect": "interstitial Rh"}, "method": {"name": "HSE06 supercell at one k-point, with the atoms held where r²SCAN left them after a search in PBEsol, and corrected for its size", "program": "VASP 6.6.1, with our DFT code for the band gap and the permittivities, and pydefect 0.10.1 for the correction", "known_error": "This sort of defect wasn't checked systematically, but donors' levels deeper than 0.1 eV were 0.3 eV from measured ones on average, and anion vacancies' 0.5 eV."}, "notes": ["Charges from +3 to −1 were calculated, in a supercell of 64 atoms whose images lie 10.2 Å apart. There, at one k-point, VASP relaxed twelve defect structures with PBEsol, and then, with r²SCAN, the best at each charge that the defect held. A relaxation stops, often at its first step in the second functional, once it is predicted to gain under 4 meV more in the first or 8 meV in the second, and that gain is counted. One that runs out of steps may have up to 50 meV left. The size correction (after Kumagai and Oba) uses a static permittivity of 6.0 to 6.7 by axis.", "Each charge's spin was chosen in PBEsol, at a k-point that splits degenerate levels, so a higher one may be the true one. Only a few of its possible places were calculated, so a lower one may have been missed. Only the nearest neighbours are listed, so longer bonds may be left out.", "The remaining notes are on the crystal's structure and ground state.", "In our tests on compounds of Rh, Ir, Pd, Pt or Au with oxygen or a halogen, the gap in r²SCAN was typically 30 to 50% narrower than HSE06's, which may itself be too wide."], "values": {"host_band_gap_eV": 4.32, "stable_charges": [3, 2, 1, 0, -1], "transition_levels": [{"charges": "+3/+2", "above_valence_band_eV": 0.14, "below_conduction_band_eV": 4.18}, {"charges": "+2/+1", "above_valence_band_eV": 1.5, "below_conduction_band_eV": 2.83}, {"charges": "+1/0", "above_valence_band_eV": 3.02, "below_conduction_band_eV": 1.3}, {"charges": "0/-1", "above_valence_band_eV": 4.27, "below_conduction_band_eV": 0.05}]}, "structure": {"cell": {"a": 5.121, "c": 13.945}, "sites": [["Sc", "3a", 0, 0, 0], ["Rh", "3b", 0, 0, 0.5], ["F", "18f", 0.0053, 0.3712, 0.2494]], "relaxed_in": "r²SCAN", "starting_structure": "a calculated one, made by putting other elements into a structure from the Materials Project or the Crystallography Open Database and relaxing it with the learned potential PET-OMat"}, "ground_state": {"method": "r²SCAN", "program": "our DFT code", "energy_above_hull_meV_per_atom": 22, "magnetic_order": "none"}, "notes_on_the_results": {"notes": ["VASP then ran HSE06 on five of the defect's structures and on the perfect cell, with the atoms held. Those are the states that were stable in r²SCAN or might become so, and the hybrid hasn't tested any other charge. The valence-band top is the perfect cell's highest level, moved by r²SCAN's step from its k-point to the true top, and the gap of 4.3 eV is HSE06's by our DFT code.", "As the Fermi level rises through the gap, the defect's charge goes from +3 to +2, then +1, then 0, then −1. (+3/+2) lies 0.14 eV above the valence-band top and 4.18 eV below the conduction-band bottom. (+2/+1) lies 1.50 eV above the valence-band top and 2.83 eV below the conduction-band bottom. (+1/0) lies 3.02 eV above the valence-band top and 1.30 eV below the conduction-band bottom. (0/−1) lies 4.27 eV above the valence-band top and 0.05 eV below the conduction-band bottom.", "Counting from the valence-band top, the study from r²SCAN's energies, in the same gap, has (+3/+2) at 0.32 eV; (+2/+1) at 1.43 eV; (+1/0) at 2.65 eV; (0/−1) at 3.79 eV.", "At a charge of +3, it has 6 F at 2.00 Å. At a charge of +2, with one unpaired electron and 88% of the atoms' spin on one Rh, it has 6 F at 2.05 to 2.33 Å. At a charge of +1, with two unpaired electrons and 89% of the atoms' spin on one Rh, it has 6 F at 2.23 to 2.33 Å and 1 Sc at 2.67 Å. At a charge of 0, with one unpaired electron and 77% of the atoms' spin on one Rh, it has 2 F at 2.00 to 2.20 Å, and one F atom has moved 1.2 Å away from it. At a charge of −1, it has 3 F at 1.99 to 2.38 Å, and one F atom has moved 1.3 Å off its site.", "Where Rh has a partly filled d or f shell, its levels are less sure, since its structures and spins are r²SCAN's, and a hybrid too can misplace such a shell. So near the valence-band top, and at so high a charge, (+3/+2) may not lie in the gap at all, given the error of the correction for the cell's size.", "The level (0/−1) lies so near the conduction-band bottom that the charge −1 may not be stable. In the study in r²SCAN, the last hole at a charge of +3 is bound hardly more deeply, if at all, than one that traps itself in the perfect crystal, which gains 1.03 eV with its self-interaction avoided. So it may belong or pass to the host, and that charge may not be stable. In the study in r²SCAN, the last electron at a charge of −1 is bound hardly more deeply, if at all, than one that traps itself in the perfect crystal, which gains 1.33 eV with its self-interaction avoided. So it may belong or pass to the host, and that charge may not be stable. In such a compound of Rh, HSE06's gap may be too wide as well as too narrow, and the levels' depths err with it."]}, "run_times": {"this_property": ["Our DFT code, r²SCAN single point (8 atoms, 98 k-points): 6 s on 4 vCPUs (Intel Xeon).", "Our DFT code, HSE06 single point with band energies (8 atoms, 98 k-points, bands at 3 k-points): 28 s on 16 vCPUs (Intel Xeon).", "Our DFT code, r²SCAN single point with band energies (8 atoms, 6×6×6 k-mesh, bands at 4 k-points): 6 s on 4 vCPUs (Intel Xeon).", "Our DFT code, r²SCAN DFPT Γ-point phonons, permittivity and Born charges with their ground state (8 atoms, 162 k-points, 648-point k-mesh for the field's response in a reduced basis): 2.9 min on 16 vCPUs (Intel Xeon).", "pydefect, finite-size charge corrections, 17 runs: 2 to 3 s each on 4 vCPUs, summing to 37 s.", "Its runs, timed or not, include those on the perfect crystal, and the semilocal search for the defect's structures."]}}